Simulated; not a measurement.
{"formula": "Sr4Hf3O10", "space_group": "Cmce", "property": "electronic permittivity and Born charges", "method": {"name": "HSE06 perturbation theory, with the ions held, on the structure from r²SCAN", "program": "dft", "known_error": "In our tests of HSE06 on 19 crystals without moments, the electronic permittivity was typically 2% from the measured one, and at worst 35% too low."}, "notes": ["The indices and the reflectance, at normal incidence, hold well below the gap and above the vibrations, and the polarisability is by Clausius and Mossotti's relation. A single permittivity is a mean over directions, and the single index and the reflectance follow from the mean electronic permittivity. The principal indices are listed lowest first, and the birefringence is their spread.", "Tensors have x along a and y in the plane of a and b, and a Born tensor is that of the atom at its site's listed position, with a row for each direction of the field. An element's sites are numbered in the structure's order.", "The values leave out spin–orbit coupling.", "The remaining notes are on the crystal's structure and ground state.", "The gap in r²SCAN is typically 20 to 30% too narrow, by our tests."], "caution": "Some of these results are doubtful; see the notes after them.", "values": {"electronic_permittivity": 3.75, "refractive_index": 1.94, "principal_refractive_indices": [1.931, 1.931, 1.95], "birefringence": 0.018, "reflectance_below_the_gap": 0.102, "electronic_polarisability_Å3_per_formula_unit": 27.8, "electronic_permittivity_tensor": [[3.8, 0, 0], [0, 3.73, 0], [0, 0, 3.73]], "born_charges_e": [{"site": "Sr1", "mean": 2.51, "tensor": [[2.88, 0, 0], [0, 2.32, -0.08], [0, -0.08, 2.32]]}, {"site": "Sr2", "mean": 2.49, "tensor": [[2.58, 0, 0], [0, 2.44, 0.01], [0, 0.01, 2.44]]}, {"site": "Hf1", "mean": 5.43, "tensor": [[5.33, 0, 0], [0, 5.48, 0.32], [0, -0.32, 5.48]]}, {"site": "Hf2", "mean": 5.37, "tensor": [[5.19, 0, 0], [0, 5.45, -0.28], [0, 0.28, 5.45]]}, {"site": "O1", "mean": -2.62, "tensor": [[-4.22, 0, 0], [0, -1.83, 0], [0, 0, -1.83]]}, {"site": "O2", "mean": -2.48, "tensor": [[-3.6, 0, 0], [0, -1.92, 0], [0, -0.02, -1.92]]}, {"site": "O3", "mean": -2.65, "tensor": [[-1.84, 0, 0], [0, -3.06, -1.2], [0, -1.2, -3.06]]}, {"site": "O4", "mean": -2.66, "tensor": [[-1.83, 0.02, 0.02], [0.01, -3.07, 1.21], [0.01, 1.21, -3.07]]}]}, "structure": {"cell": {"a": 29.566, "b": 5.734, "c": 5.734}, "sites": [["Sr", "8d", 0.2943, 0, 0], ["Sr", "8d", 0.4303, 0, 0], ["Hf", "4a", 0, 0, 0], ["Hf", "8d", 0.141, 0, 0], ["O", "8d", 0.0702, 0, 0], ["O", "8d", 0.2114, 0, 0], ["O", "8f", 0, 0.195, 0.305], ["O", "16g", 0.1399, 0.2, 0.7]], "relaxed_in": "r²SCAN", "starting_structure": "a calculated one from the Alexandria database"}, "ground_state": {"method": "r²SCAN", "program": "dft", "energy_above_hull_meV_per_atom": 10, "magnetic_order": "none"}, "notes_on_the_results": {"notes": ["Those differ slightly, which adds to the error of any difference between the runs, and can by itself fail a check.", "The field's k-mesh was a little too coarse. So HSE06's response is corrected by two thirds of the change that r²SCAN shows from that mesh to a converged one, since HSE06's electronic permittivity changed by about that share in our tests. Uncorrected, the mean electronic permittivity is 3.74.", "The structure's stability wasn't tested in HSE06. In r²SCAN a vibration at Γ is imaginary, at 77i cm⁻¹.", "The remaining notes are on the crystal's structure and ground state.", "Learned potentials relaxed some other structures of this formula and put them higher, and DFT didn't calculate them, so one may still be lower."]}, "run_times": {"this_property": ["HSE06 single point (34 atoms, 9 k-points): 22 s on 16 vCPUs (AMD EPYC).", "HSE06 DFPT permittivity and Born charges with their ground state (34 atoms, 9 k-points): 13 min on 32 vCPUs (AMD EPYC).", "r²SCAN DFPT permittivity and Born charges with their ground state (34 atoms, 9 k-points): 2.3 min on 16 vCPUs (AMD EPYC).", "r²SCAN DFPT permittivity and Born charges with their ground state (34 atoms, 20 k-points, further k-points of its own for the field's response): 25 s on 16 vCPUs (AMD EPYC).", "Together these used 7.8 vCPU-hours."]}}